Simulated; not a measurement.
{"formula": "NaLi2MnBr6", "space_group": "P1", "property": "band gap", "method": {"name": "HSE06, without phonons or spin–orbit coupling", "program": "dft", "known_error": "We have no test on such magnets, and in our tests on 44 magnetic insulators of 3d metals HSE06 missed the measured gap by 0.7 eV on average."}, "notes": ["The least direct gap is taken within one spin.", "HSE06 can hold up moments and open a false gap in a compound that is really a metal, as many with one d electron or a mixed valence are.", "Coordinates of k are in the reciprocal axes of the conventional cell.", "The remaining notes are on the crystal's structure and ground state.", "r²SCAN+U+rVV10 can choose the wrong magnetic order, or give one to a crystal that really has none."], "caution": "The crystal's structure or ground state is in some doubt; see the notes after the results.", "structure": {"cell": {"a": 6.678, "b": 6.672, "c": 7.245, "alpha": 66.06, "beta": 62.97, "gamma": 62.96}, "sites": [["Na", "1a", 0, 0, 0], ["Li", "1a", 0.3011, 0.2827, 0.0949], ["Li", "1a", 0.8281, 0.8183, 0.5647], ["Mn", "1a", 0.4889, 0.4931, 0.5319], ["Br", "1a", 0.0949, 0.434, 0.7759], ["Br", "1a", 0.228, 0.8906, 0.3028], ["Br", "1a", 0.4363, 0.6972, 0.7824], ["Br", "1a", 0.5633, 0.2486, 0.3074], ["Br", "1a", 0.6902, 0.0933, 0.7952], ["Br", "1a", 0.8735, 0.5756, 0.3071]], "relaxed_in": "r²SCAN+U+rVV10 (U = 1.7 eV on Mn)", "starting_structure": "a calculated one from the Alexandria database"}, "values": {"band_gap_eV": 1.1, "gap_type": "indirect", "valence_top_at": "Γ", "conduction_bottom_at": "zone-boundary point k = (0.5, 0, 0)", "least_direct_gap_eV": 1.15, "least_direct_gap_at": "zone-boundary point k = (0.5, 0, 0)", "sizes_of_the_largest_moments_within_atomic_spheres_μB": {"Mn": 4.0}}, "ground_state": {"method": "r²SCAN+U+rVV10", "program": "dft", "energy_above_hull_meV_per_atom": 64, "band_gap_eV": 0.33, "magnetic_order": "ferromagnetic", "kind_of_order_is_decided_in_this_method": false}, "notes_on_the_results": {"notes": ["Both edges belong to the majority spin.", "The remaining notes are on the crystal's structure and ground state.", "The magnetic order is undecided, since the lowest states are too close to rank with confidence.", "The gap depends on the order: in r²SCAN+U+rVV10 and on the same k-points, another state, with opposed spins and no net moment, has a gap that is 0.13 eV wider."]}, "run_times": {"this_property": ["HSE06 single point with band energies (10 atoms, 3×3×3 k-mesh, bands at 10 k-points, spin-polarised): 54 s on 16 vCPUs (Intel Xeon)."]}}